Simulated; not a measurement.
{"formula": "BeSnAs2", "space_group": "I-42d", "property": "point defect", "of": {"defect": "Be on Sn's site"}, "method": {"name": "HSE06 supercell at one k-point, with the atoms held where r²SCAN left them after a search in PBEsol, and corrected for its size", "program": "VASP 6.6.1, with our DFT code for the band gap and the permittivities, our DFT code for the step to the valence-band top, and pydefect 0.10.1 for the correction", "known_error": "This sort of defect wasn't checked systematically, but donors' levels deeper than 0.1 eV were 0.3 eV from measured ones on average, and anion vacancies' 0.5 eV. Any check of this hybrid's levels against measurement, here or in the notes, used r²SCAN's step from the supercell's highest filled level to the valence-band top. None was repeated with the hybrid's own step, which is used here. That step is calculated in our DFT code, and is taken to be the same in VASP."}, "notes": ["Charges from 0 to −2 were calculated, in a supercell of 48 atoms whose images lie 10.5 Å apart. There, at one mean-value k-point, away from Γ, VASP relaxed six defect structures with PBEsol, and then, with r²SCAN, the best at each charge that the defect held. A relaxation stops, often at its first step in the second functional, once it is predicted to gain under 4 meV more in the first or 8 meV in the second, and that gain is counted. One that runs out of steps may have up to 50 meV left. The size correction (after Kumagai and Oba) uses a static permittivity of 13.2 to 13.3 by axis.", "Only the nearest neighbours are listed, so longer bonds may be left out.", "A shallow level's depth isn't the hybrid's own, since the model takes its mass and permittivity from the study in r²SCAN.", "The remaining notes are on the crystal's structure and ground state.", "With spin–orbit coupling a gap in r²SCAN is usually too narrow, so it needn't be nearer the real one than the gap without."], "values": {"host_band_gap_eV": 1.33, "stable_charges": [0, -1, -2], "further_charges_may_be_stable": true, "transition_levels": [{"charges": "0/-1", "above_valence_band_eV": 0.03, "below_conduction_band_eV": 1.31, "kind": "shallow acceptor"}, {"charges": "-1/-2", "above_valence_band_eV": 0.12, "below_conduction_band_eV": 1.21, "kind": "shallow acceptor"}]}, "structure": {"cell": {"a": 5.613, "c": 11.295}, "sites": [["Be", "4a", 0, 0, 0], ["Sn", "4b", 0, 0, 0.5], ["As", "8d", 0.1974, 0.25, 0.125]], "relaxed_in": "r²SCAN", "starting_structure": "a calculated one from the Materials Project"}, "ground_state": {"method": "r²SCAN", "program": "our DFT code", "energy_above_hull_meV_per_atom": 0, "magnetic_order": "none"}, "notes_on_the_results": {"notes": ["VASP then ran HSE06 on three of the defect's structures and on the perfect cell, with the atoms held. Those are the states that were stable in r²SCAN or might become so, and the hybrid hasn't tested any other charge. The valence-band top is the perfect cell's highest level, moved by HSE06's own step from its k-point to the true top, and the gap of 1.3 eV is HSE06's by our DFT code. These values leave out spin–orbit coupling, which narrows the ground state's gap by 0.11 eV. The step from the perfect cell's highest filled level to the valence-band top is 0.62 eV, by two HSE06 runs in our DFT code on r²SCAN's structures: the perfect supercell at its one k-point, and the crystal's own cell on a k-mesh. Having only one k-point shifts that level, usually downwards through the exact exchange, and counting the step from it cancels that error.", "As the Fermi level rises through the gap, the defect's charge goes from 0 to −1, then −2. (0/−1) is shallow: no deeper state of its hole was found, and a hydrogen-like model with a calculated band mass of 0.38 free-electron masses binds it by roughly 0.029 eV. (−1/−2) is shallow: no deeper state of its hole was found, and a hydrogen-like model with a calculated band mass of 0.38 free-electron masses binds it by roughly 0.12 eV. No positive state was found to be stable in the gap.", "Counting from the valence-band top, the study from r²SCAN's energies, in the same gap, has (0/−1) shallow, about 0.029 eV from the valence-band top by a hydrogen-like model; (−1/−2) shallow, about 0.12 eV from the valence-band top by a hydrogen-like model.", "At a charge of −2, it has 4 As at 2.33 Å, where Sn had 4 As at 2.62 Å.", "No run was made at a positive charge, since the search stops where PBEsol shows no level of the defect's own for more holes, so such a state isn't ruled out.", "The remaining notes are on the crystal's structure and ground state.", "At its size, the gap in r²SCAN is typically 20 to 40% too narrow, by our tests, and can be under half the real one."]}, "run_times": {"this_property": ["Our DFT code, r²SCAN single point (8 atoms, 75 k-points): 9 s on 4 vCPUs (Intel Xeon Platinum 8375C).", "Our DFT code, HSE06 single point with band energies, 2 runs (8 atoms, 75 k-points, bands at 1 k-point): 29 s each on 16 vCPUs.", "Our DFT code, r²SCAN single point with band energies (8 atoms, 5×5×5 k-mesh, bands at 4 k-points): 6 s on 4 vCPUs (AMD EPYC).", "Our DFT code, r²SCAN DFPT Γ-point phonons, permittivity and Born charges with their ground state (8 atoms, 147 k-points, 8×8×8 k-mesh for the density and further k-points of its own for the field's response): 5.8 min on 4 vCPUs (Intel Xeon Platinum 8375C).", "pydefect, finite-size charge corrections, 7 runs: 2 to 3 s each on 4 vCPUs (AMD EPYC), summing to 16 s.", "Our DFT code, HSE06 single point of the perfect supercell for the step to the valence-band top (48 atoms, 1 k-point): 18 s on 16 vCPUs (Intel Xeon).", "Our DFT code, HSE06 single point with band edges for the step to the valence-band top (8 atoms, 125 k-points): 18 s on 16 vCPUs (Intel Xeon).", "Its runs, timed or not, include those on the perfect crystal, and the semilocal search for the defect's structures."]}}